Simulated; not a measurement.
{"material": "amorphous Si₉₀Mg₁₀ oxynitride with 25% N", "nominal_atomic_percent": {"Mg": 3.72, "N": 15.7, "O": 47.11, "Si": 33.47}, "how_its_cells_were_made": "The learned potential PET-MAD-S 1.6 cooled 6 melts of about 102 atoms (starting temperature 3900 to 4400 K) at 86 to 97 K/ps, with its pressure corrected to DFT's, to 45% of their starting temperature, and then to 300 K in a few ps. VASP, in r²SCAN+rVV10 without spin, then relaxed each glass's atoms and volume at 0 K. Springs kept the hot anions from pairing. So fast a quench leaves more disorder than a real glass has, and the composition may really crystallise or unmix.", "cells": 6, "density": {"method": "The volume that VASP's r²SCAN+rVV10 gave after the learned potential's quench.", "known_error": "It was 4% from the measured density (root mean square) in 45 oxide glasses and dense films.", "g_per_cm3": 2.49}, "thermal_conductivity": {"method": "Calculated by the harmonic theory of Allen and Feldman, in r²SCAN+rVV10 without spin, by our plane-wave PAW DFT code. That relaxed each cell's atoms again at its volume, to 0.003 eV/Å, and found its force constants by perturbation theory, at 500 eV and Γ. They were interpolated to 4×4×4 wavevectors, with the long-ranged forces of the Born charges. A mode's diffusivity sums its couplings to the others by the heat flux, and we gave that sum's delta function a Gaussian's standard deviation of 1.5 to 1.6 meV, which is four spacings of the lower half of the modes. The modes have Bose–Einstein statistics, and the structure is frozen at every temperature. Anharmonicity, the long free paths of sound waves, any electrons' heat and a film's interfaces are left out.", "known_error": "It usually reads low, and it failed its check on films. For about 55 bulk oxide glasses at room temperature, it gave a median 0.8 of the measured value, and 0.65 to 1.1 for eight in ten. About a quarter of those were measured as diffusivities, which we multiplied by our own heat capacities. For 19 oxide and nitride films the median was 0.8 too, but that range was 0.5 to 1.6, and it predicted the changes between one laboratory's films no better than assuming none. In–Zn and In–Ga–Zn oxides read 0.45 to 0.75, and no oxide of Hf or Zr could be checked. Other temperatures are nearly unchecked, and the cold values can be much lower still, as Si₃N₄'s was at 100 K.", "numerical_tests": "In tests on three to fourteen oxide cells each, other k-points, a higher cutoff or HSE06 moved the value at 300 K by under 2%. Twice the atoms moved Al₂O₃'s by 2%, and SiO₂'s by −1 ± 8%. VASP's force constants, with our own sum, agreed within 3% in two cells.", "at_300_k_w_per_m_k": 0.98, "its_standard_error_over_the_cells": 0.02, "by_cell_at_300_k_w_per_m_k": {"1": 0.899, "2": 1.05, "3": 0.948, "4": 0.94, "5": 1.02, "6": 1.03}, "thermal_diffusivity_at_300_k_mm2_per_s": 0.536, "by_temperature_w_per_m_k": {"100 K": 0.441, "150 K": 0.645, "200 K": 0.792, "250 K": 0.899, "300 K": 0.98, "400 K": 1.09, "500 K": 1.16, "600 K": 1.2}}, "minimum_thermal_conductivity": {"method": "Cahill and Pohl's formula, for comparison, with the speeds of sound from Voigt's averages of VASP's r²SCAN+rVV10 elastic constants. For those a learned potential proposed how the ions follow a strain.", "known_error": "For about 75 oxides and nitrides, the value at 300 K was a median 1.0 times the measured one, and 0.7 to 1.6 for eight in ten. Such cells' Young's moduli average about a fifth under the measured ones, so the speeds are probably a tenth low.", "longitudinal_and_transverse_speeds_km_per_s": [6.96, 4.09], "at_300_k_w_per_m_k": 1.2, "at_high_temperature_w_per_m_k": 1.5}, "thermodynamics": {"method": "Our harmonic sums over the same r²SCAN+rVV10 modes of our DFT code, at constant volume.", "known_error": "They weren't checked against measurements. They leave out anharmonicity, expansion, the glass transition and the configurational entropy.", "heat_capacity_j_per_g_k": {"100 K": 0.237, "150 K": 0.392, "200 K": 0.525, "250 K": 0.639, "300 K": 0.734, "400 K": 0.878, "500 K": 0.975, "600 K": 1.04}, "vibrational_entropy_at_300_k_j_per_k_and_mole_of_atoms": 13.0, "zero_point_energy_mev_per_atom": 104.0}, "vibrations": {"method": "Our sums over the same harmonic r²SCAN+rVV10 modes and Allen–Feldman diffusivities of our DFT code, with the cells pooled. A participation ratio is 1 where all atoms share a mode's energy equally.", "known_error": "They weren't checked against measurements. In four cells of various glasses, VASP's wavenumbers agreed within about 5 cm⁻¹ (root mean square). So small a cell describes the lowest band poorly, and overstates a localised mode's participation ratio.", "columns": ["per cent of the modes", "their mean diffusivity in mm²/s", "per cent of the conductivity at 300 K", "their mean participation ratio at Γ", "per cent of the infrared intensity at Γ, by the Born charges of every cell"], "by_wavenumber_per_cm": {"0 to 100": [3.9, 1.074, 13.1, 0.41, 0.1], "100 to 200": [10.9, 0.774, 25.4, 0.45, 0.7], "200 to 300": [12.5, 0.631, 22.1, 0.46, 1.5], "300 to 400": [13.4, 0.509, 17.2, 0.49, 4.3], "400 to 500": [11.8, 0.397, 10.3, 0.46, 8.7], "500 to 600": [6.6, 0.3, 3.7, 0.38, 4.0], "600 to 700": [5.8, 0.298, 2.6, 0.33, 4.2], "700 to 800": [7.3, 0.254, 2.2, 0.29, 6.8], "800 to 900": [6.9, 0.174, 1.1, 0.22, 14.3], "900 to 1000": [6.1, 0.147, 0.6, 0.15, 19.4], "1000 to 1100": [6.9, 0.229, 0.8, 0.18, 20.4], "1100 to 1200": [5.6, 0.264, 0.6, 0.15, 11.2], "1200 to 1300": [2.0, 0.174, 0.1, 0.05, 4.0], "1300 to 1400": [0.3, 0.054, 0.0, 0.02, 0.5]}}, "dielectric_response": {"method": "Perturbation theory in r²SCAN+rVV10 by our DFT code, on a shifted 2×2×2 mesh, with the ions' part from the harmonic modes at Γ. One soft mode can dominate that part in a cell, so these are medians over every cell.", "known_error": "These weren't themselves checked against measurements. In 356 oxide cells both constants were a median 2% above those of a method in VASP, whose static constant erred by about 25% against measured oxides. That one was 1.6 to 1.8 times too high for five of nine films with much La or Zr, and only 0.4 to 0.6 of the four highest measured constants, those of Nb₂O₅, SrTa₂O₆, LaLuO₃ and a bismuth borate.", "electronic_dielectric_constant": 2.59, "static_dielectric_constant": 5.27, "mean_born_charges_e": {"Mg": 2.02, "N": -2.02, "O": -1.72, "Si": 3.15}}, "run_times": ["r²SCAN+rVV10 relaxation, perturbation theory with a field and Allen–Feldman sums in our DFT code, 6 runs (100 to 102 atoms): 399 to 578 s each on 16 vCPUs (AMD EPYC)."]}